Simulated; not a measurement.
{"formula": "K2PdS8O26", "space_group": "P-1", "property": "band gap", "method": {"name": "HSE06, without phonons or spin–orbit coupling, but for the values that name the coupling", "program": "dft", "known_error": "We have no test on such crystals, and in our tests on nine compounds of Pd, Pt or Ir without moments, none an oxide, fluoride or chloride, HSE06 missed the measured gap by 0.3 eV on average, either way."}, "notes": ["If this gap lies between the filled and the empty d levels of Pd, excitations within that shell can absorb light far below it.", "Coordinates of k are in the reciprocal axes of the conventional cell."], "caution": "The crystal's structure or ground state is in some doubt; see the notes after the results.", "values": {"band_gap_eV": 3.81, "gap_type": "direct", "valence_top_at": "zone-boundary point k = (0.5, 0.5, 0.5)", "conduction_bottom_at": "zone-boundary point k = (0.5, 0.5, 0.5)", "least_direct_gap_eV": 3.81, "band_gap_with_spin_orbit_eV": 3.77}, "structure": {"cell": {"a": 7.427, "b": 8.743, "c": 8.993, "alpha": 79.04, "beta": 90.18, "gamma": 71.87}, "sites": [["K", "2i", 0.3737, 0.7329, 0.6461], ["Pd", "1a", 0, 0, 0], ["S", "2i", 0.1292, 0.6838, 0.2725], ["S", "2i", 0.1706, 0.1741, 0.2048], ["S", "2i", 0.2784, 0.2205, 0.6884], ["S", "2i", 0.3752, 0.3071, 0.9675], ["O", "2i", 0.0207, 0.7535, 0.7623], ["O", "2i", 0.083, 0.3573, 0.6822], ["O", "2i", 0.089, 0.7616, 0.1097], ["O", "2i", 0.149, 0.7863, 0.373], ["O", "2i", 0.1937, 0.3291, 0.0588], ["O", "2i", 0.2041, 0.0348, 0.1252], ["O", "2i", 0.2538, 0.5194, 0.2939], ["O", "2i", 0.2574, 0.071, 0.6653], ["O", "2i", 0.3219, 0.1457, 0.3146], ["O", "2i", 0.3547, 0.46, 0.87], ["O", "2i", 0.3505, 0.1766, 0.8672], ["O", "2i", 0.4009, 0.2956, 0.605], ["O", "2i", 0.4578, 0.7813, 0.9375]], "relaxed_in": "r²SCAN", "starting_structure": "a calculated one from the Materials Project"}, "ground_state": {"method": "r²SCAN", "program": "dft", "energy_above_hull_meV_per_atom": 0, "band_gap_eV": 2.07, "magnetic_order": "none"}, "notes_on_the_results": {"notes": ["The valence bands are as high at the zone-boundary point k = (0, 0.5, 0.5), to within 0.01 eV.", "The gap with spin–orbit coupling is HSE06's, less the 0.04 eV that the coupling takes from the gap in r²SCAN on this structure.", "The remaining notes are on the crystal's structure and ground state.", "The crystal's relaxation moved far from the starting structure."]}, "run_times": {"this_property": ["HSE06 single point with band energies (37 atoms, 18 k-points, bands at 8 k-points): 40 s on 32 vCPUs (AMD EPYC).", "r²SCAN+SOC single point with band energies (37 atoms, 18 k-points, with a search for the band edges over many further k-points): 38 s on 16 vCPUs (AMD EPYC).", "Together these used 31 vCPU-minutes.", "Of these, the runs added for a study of the band edges with spin–orbit coupling (methods run: r²SCAN+SOC) used 10 vCPU-minutes.", "A calculation may also rest on runs that weren't added for it."]}}